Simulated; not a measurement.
{"subject": "A step of wet etching: the Si–H bond of Si(SiH₃)F₂–H, attacked in water by H₂O₂, as an oxidant, with 3 further water molecules", "context": "The cluster is a free molecule that stands for one site of silicon, with no lattice to hold it. The etchant is met in peroxide baths. Clusters and etchants are crossed systematically, so this needn't be a workable etch, and one step's rate isn't a film's etch rate.", "cluster_smiles": "F[Si:1](F)([SiH3])[H:2]", "etchant_smiles": "[OH:3][OH:4]", "numbered_atoms": "1 is the centre, 2 leaves it, and 3 or an atom like it attacks, and parts from 4. Protons on N, O, S and halogens are free to move, so the names are of the starting forms.", "total_charge": 0, "method": {"search": "A learned potential (OrbMol-v2), with a correction for the solvent that we fitted to DFT, searched at random for the complexes, intermediates and saddles, with protons passing directly or by way of the other molecules. It kept only paths on which the named etchant breaks the named bond, though a water may bind the centre too, and which leave the cluster's other bonds whole. So an attack by another of the molecules, on another bond or on a capping group may be faster. Most of that search ran on a quicker network that we taught to copy the potential, which then refined the lowest. All structures are closed shells, so no path by way of radicals, or of the solid's own electrons and holes, was searched.", "structures_and_vibrations": "B3LYP-D4 in PySCF, in a C-PCM continuum of water with SMD's radii (but at least 2 Å for metals), then converged the lowest candidates, followed each saddle downhill to both its ends by relaxations in short steps, and gave the vibrations, by differences of its forces. Its basis is def2-SVP on H to F, and def2-TZVP on heavier atoms without the main groups' f functions, with diffuse functions on N, chalcogens and halogens. Every structure, vibration and energy here is from DFT or beyond. ", "energies": "Final energies are single points by PySCF, in the def2-TZVPD basis with density fitting, in SMD's continuum of water at 25 °C, with SMD18's radii for Br and I and at least 2 Å for each metal. Elements past Kr have def2's scalar-relativistic core potentials, and there is no other relativity, no spin–orbit coupling and no counterpoise correction. The second continuum is C-PCM, with 1.2 times the van der Waals radii (1.32 Å for H, and at least 2.4 Å for metals) and no surface tensions. The values in a vacuum are on the same structures. There most ions with two or more negative charges don't bind their last electrons, which only the basis holds in. CCSD(T) is a composite estimate of its basis limit in a vacuum, with ωB97M-V's solvation energy added: Hartree–Fock in quadruple zeta, MP2's correlation extrapolated from triple and quadruple zeta (both by PySCF), and Psi4's DLPNO-CCSD(T) less its local MP2 in triple zeta, with its normal cut-offs, but for a tight one on pairs and looser ones on triples. The bases are jun-cc-pV(n+d)Z for H, B to F and Al to Cl, cc-pwCVnZ for the d block, and aug-cc-pwCVnZ less its highest diffuse shell for the heavier p block, with core potentials from Cu on. The d block's outer cores and the heavier p block's d shells are correlated, and other cores are frozen. On 14 small reactions of ours, the local approximation was 0.014 eV (0.6% of their mean size) from canonical CCSD(T) on average, and at most 0.04 eV (3%), and bound every complex a little too weakly.", "charges_and_bond_orders": "Charges, Wiberg's bond orders (both in intrinsic atomic orbitals) and frontier levels are ωB97M-V's in SMD. Atoms are numbered by their lines in that point's own structure, and angles are in degrees.", "free_energies": "A free energy adds to each method's energy the zero-point and thermal terms of a rigid rotor and harmonic oscillator, with Grimme's free-rotor entropy for soft modes, at 1 mol/L. Each state is the lowest arrangement that was found for it, with no symmetry number or entropy of conformers, so values are for one bond. Changes of conformer and of hydrogen bonds, the moves of protons away from an intermediate's centre or within the reactants' and products' complexes, and a metal's uptake of water are all taken to be fast.", "barriers_and_rates": "The barrier is the largest rise in free energy along the path, from the separate reactants, their complex, or any intermediate that is reached before that rise's top. B3LYP-D4, with estimated thermal terms, judges which minima off the path are so reached. But where such a minimum seemed deep enough to raise the barrier, and its way in lay within about 30 kJ/mol of that top, ωB97M-V at 25 °C settles it for all methods. Every method's barrier is along the path that is lowest by ωB97M-V, which needn't be its own lowest. Rates are Eyring's, with no tunnelling or recrossing. The continuum is that of pure water at 25 °C at every temperature, which is a rough stand-in for a hot or concentrated bath, and its own entropy is counted in the energy. Bringing molecules together costs a gas's entropy here, so a barrier from the separate reactants probably grows too fast with temperature, by roughly 15 kJ/mol in 100 K, and these rates give no reliable activation energy."}, "known_errors": "These calculations missed their check against measurements, in every method. On 31 measured rates of molecules in water, ωB97M-V's barriers are 13 kJ/mol (17%) off on average, which is over a hundredfold in rate. It orders 49 of 53 clearly different pairs of molecules' rates rightly, but its differences are about as far off as the measured ones are large. Against 19 etch rates of Si, Ge and their compounds, each taken as one site's barrier, it's 27 kJ/mol (30%) off, and orders only 16 of 21 clear pairs rightly, so it doesn't predict selectivities. Its 22 activation energies are 30 kJ/mol (51%) too low on average. No molecule tested an oxidation, fluoride's attack on Si, or any bond of Si or Ge but Si–O, and nothing tested HfO₂, ZrO₂, a low-k film or any III–V compound but AlN. For Si–Si and Si–H bonds, ωB97M-V's barriers are 4 kJ/mol (5%) off on average against five etch rates of silicon, in baths with no oxidant. In our oxidations by peroxides, ωB97M-V is on average 14 kJ/mol (about 12% of the barrier) above CCSD(T) at 100 highest saddles whose O–O is over 1.7 Å, by up to 49, but on average level with it at 292 shorter ones. So a barrier with a long O–O is probably too high, and its choice between two mechanisms with unlike O–O lengths is unreliable. The products' complex is the lowest oxidised form that was found, which may lie further steps beyond the last saddle. In our own tests, three new searches in place of the one, with an earlier and less thorough way of following them up, moved 102 barriers by 4 kJ/mol (6%) on average, 13 of them by over 10, and by at most 26. Converging and vibrating the structures again in a triple-zeta basis on every atom moved 21 smaller cases' barriers by 1.2 kJ/mol (1.4%) on average, and by at most 4. The forces leave out the grid's response. Adding it, on a finer grid, moved 34 structures' free energies by 0.3 kJ/mol on average (0.4% of a typical barrier), and by at most 3.", "separate_reactants": {"about": "The zero of every level is the cluster alone at 1 mol/L, and the etchant together with its waters at 1 mol/L, each in the continuum.", "cluster": {"centre": "Si2", "centre's_charge": 1.35, "centre's_neighbours": [{"atoms": "Si2–H5", "group": "H, which leaves", "length_ang": 1.476, "bond_order": 0.89, "charge": -0.18}, {"atoms": "Si2–F1", "group": "F", "length_ang": 1.621, "bond_order": 0.63, "charge": -0.59, "hydrogen_bonds_accepted": 0, "angle_from_the_leaving_atom": 107}, {"atoms": "Si2–F3", "group": "F", "length_ang": 1.621, "bond_order": 0.63, "charge": -0.59, "hydrogen_bonds_accepted": 0, "angle_from_the_leaving_atom": 107}, {"atoms": "Si2–Si4", "group": "SiH₃", "length_ang": 2.346, "bond_order": 0.95, "charge": 0.35, "angle_from_the_leaving_atom": 119}], "highest_filled_eV": -10.514, "lowest_empty_eV": 1.002}, "etchant_with_its_waters": {"molecules": "H₂O₂ + 3 H₂O", "highest_filled_eV": -10.452}}, "mechanism": "oxidation in several steps", "lowest_path_found": [{"point": "the reactants' complex", "molecules": "Si₂H₄F₂ + H₂O₂ + 3 H₂O", "free_energy_at_25_C_kJ_per_mol": {"ωB97M-V": 23.5, "PBE0-D3(BJ)": 26.5, "r²SCAN-D4": 22.4, "LC-ωPBE-D3(BJ)": 27.8, "CCSD(T)": 30.3, "ωB97M-V in C-PCM": 23.6}, "energy_without_thermal_terms_by_ωB97M-V_kJ_per_mol": -29.7, "centre": "Si2", "centre's_charge": 1.31, "centre's_neighbours": [{"atoms": "Si2–H5", "group": "H, which leaves", "length_ang": 1.47, "bond_order": 0.88, "charge": -0.18}, {"atoms": "Si2–F1", "group": "F", "length_ang": 1.64, "bond_order": 0.59, "charge": -0.6, "hydrogen_bonds_accepted": 0, "angle_from_the_leaving_atom": 103}, {"atoms": "Si2–F3", "group": "F", "length_ang": 1.632, "bond_order": 0.61, "charge": -0.58, "hydrogen_bonds_accepted": 1, "angle_from_the_leaving_atom": 110}, {"atoms": "Si2–Si4", "group": "SiH₃", "length_ang": 2.341, "bond_order": 0.95, "charge": 0.36, "angle_from_the_leaving_atom": 123}]}, {"point": "saddle 1", "what": "Between the two ends of its descents, Si2–O7 forms and H21 moves from O7 to O9.", "unstable_mode_per_cm": "496i", "that_mode_mostly_changes": ["O7–H21", "O9–H21"], "free_energy_at_25_C_kJ_per_mol": {"ωB97M-V": 34.3, "PBE0-D3(BJ)": 30.0, "r²SCAN-D4": 19.7, "LC-ωPBE-D3(BJ)": 33.1, "CCSD(T)": 47.5, "ωB97M-V in C-PCM": 39.4}, "energy_without_thermal_terms_by_ωB97M-V_kJ_per_mol": -14.1, "centre": "Si2", "centre's_charge": 1.31, "centre's_neighbours": [{"atoms": "Si2–H5", "group": "H, which leaves", "length_ang": 1.475, "bond_order": 0.87, "charge": -0.21}, {"atoms": "Si2–F1", "group": "F", "length_ang": 1.647, "bond_order": 0.59, "charge": -0.6, "hydrogen_bonds_accepted": 0, "angle_from_the_leaving_atom": 114}, {"atoms": "Si2–F3", "group": "F", "length_ang": 1.703, "bond_order": 0.49, "charge": -0.65, "hydrogen_bonds_accepted": 0, "angle_from_the_leaving_atom": 94}, {"atoms": "Si2–Si4", "group": "SiH₃", "length_ang": 2.359, "bond_order": 0.91, "charge": 0.3, "angle_from_the_leaving_atom": 127}, {"atoms": "Si2–O7", "group": "O(O)", "length_ang": 1.941, "bond_order": 0.39, "charge": -0.44, "hydrogen_bonds_accepted": 1, "angle_from_the_leaving_atom": 86}], "other_changing_bonds": [{"atoms": "O7–H21", "length_ang": 1.229, "bond_order": 0.4}, {"atoms": "O9–H21", "length_ang": 1.19, "bond_order": 0.44}]}, {"point": "intermediate 1", "what": "an adduct", "molecules": "Si₂H₅O₂F₂⁻ + H₃O⁺ + 2 H₂O", "free_energy_at_25_C_kJ_per_mol": {"ωB97M-V": 30.5, "PBE0-D3(BJ)": 27.9, "r²SCAN-D4": 17.7, "LC-ωPBE-D3(BJ)": 31.9, "CCSD(T)": 42.1, "ωB97M-V in C-PCM": 40.5}, "energy_without_thermal_terms_by_ωB97M-V_kJ_per_mol": -22.2, "centre": "Si2", "centre's_charge": 1.32, "centre's_neighbours": [{"atoms": "Si2–H5", "group": "H, which leaves", "length_ang": 1.48, "bond_order": 0.86, "charge": -0.21}, {"atoms": "Si2–F1", "group": "F", "length_ang": 1.724, "bond_order": 0.47, "charge": -0.66, "hydrogen_bonds_accepted": 0, "angle_from_the_leaving_atom": 93}, {"atoms": "Si2–F3", "group": "F", "length_ang": 1.671, "bond_order": 0.56, "charge": -0.59, "hydrogen_bonds_accepted": 1, "angle_from_the_leaving_atom": 112}, {"atoms": "Si2–Si4", "group": "SiH₃", "length_ang": 2.365, "bond_order": 0.89, "charge": 0.29, "angle_from_the_leaving_atom": 129}, {"atoms": "Si2–O6", "group": "O(O)", "length_ang": 1.837, "bond_order": 0.48, "charge": -0.52, "hydrogen_bonds_accepted": 1, "angle_from_the_leaving_atom": 91}]}, {"point": "saddle 2", "what": "Between the two ends of its descents, H5–O7 forms, Si2–H5 breaks, O6–O7 breaks and H16 moves from O10 to O6.", "unstable_mode_per_cm": "662i", "that_mode_mostly_changes": ["H5–O7", "O6–O7"], "free_energy_at_25_C_kJ_per_mol": {"ωB97M-V": 97.2, "PBE0-D3(BJ)": 73.9, "r²SCAN-D4": 32.4, "LC-ωPBE-D3(BJ)": 116.1, "CCSD(T)": 94.4, "ωB97M-V in C-PCM": 104.0}, "energy_without_thermal_terms_by_ωB97M-V_kJ_per_mol": 46.2, "centre": "Si2", "centre's_charge": 1.4, "centre's_neighbours": [{"atoms": "Si2–H5", "group": "H, which leaves", "length_ang": 1.59, "bond_order": 0.53, "charge": -0.17}, {"atoms": "Si2–F1", "group": "F", "length_ang": 1.658, "bond_order": 0.56, "charge": -0.59, "hydrogen_bonds_accepted": 1, "angle_from_the_leaving_atom": 94}, {"atoms": "Si2–F3", "group": "F", "length_ang": 1.681, "bond_order": 0.51, "charge": -0.6, "hydrogen_bonds_accepted": 1, "angle_from_the_leaving_atom": 162}, {"atoms": "Si2–Si4", "group": "SiH₃", "length_ang": 2.351, "bond_order": 0.9, "charge": 0.31, "angle_from_the_leaving_atom": 94}, {"atoms": "Si2–O7", "group": "O(O)", "length_ang": 1.681, "bond_order": 0.7, "charge": -0.57, "hydrogen_bonds_accepted": 0, "angle_from_the_leaving_atom": 64}], "other_changing_bonds": [{"atoms": "H5–O7", "length_ang": 1.731, "bond_order": 0.21}, {"atoms": "O6–O7", "length_ang": 1.706, "bond_order": 0.69}, {"atoms": "O6–H16", "length_ang": 1.436, "bond_order": 0.24}, {"atoms": "O10–H16", "length_ang": 1.064, "bond_order": 0.59}]}, {"point": "the products' complex", "molecules": "Si₂H₄OF₂ + 4 H₂O", "free_energy_at_25_C_kJ_per_mol": {"ωB97M-V": -438.2, "PBE0-D3(BJ)": -438.3, "r²SCAN-D4": -442.7, "LC-ωPBE-D3(BJ)": -440.5, "CCSD(T)": -444.8, "ωB97M-V in C-PCM": -437.4}, "energy_without_thermal_terms_by_ωB97M-V_kJ_per_mol": -493.9, "centre": "Si2", "centre's_charge": 1.64, "centre's_neighbours": [{"atoms": "Si2–H5", "group": "H(O), which leaves", "length_ang": 3.836, "bond_order": 0, "charge": 0.41}, {"atoms": "Si2–F1", "group": "F", "length_ang": 1.618, "bond_order": 0.62, "charge": -0.59, "hydrogen_bonds_accepted": 0}, {"atoms": "Si2–F3", "group": "F", "length_ang": 1.615, "bond_order": 0.63, "charge": -0.58, "hydrogen_bonds_accepted": 0}, {"atoms": "Si2–Si4", "group": "SiH₃", "length_ang": 2.337, "bond_order": 0.92, "charge": 0.31}, {"atoms": "Si2–O7", "group": "OH", "length_ang": 1.615, "bond_order": 0.81, "charge": -0.92, "hydrogen_bonds_accepted": 1}]}], "barrier": {"at_25_C_kJ_per_mol": {"ωB97M-V": 97.2, "PBE0-D3(BJ)": 73.9, "r²SCAN-D4": 32.4, "LC-ωPBE-D3(BJ)": 116.1, "CCSD(T)": 94.4, "ωB97M-V in C-PCM": 104.0}, "range_over_the_methods_kJ_per_mol": 83.7, "that_range_as_percent_of_ωB97M-V's_barrier": 86, "by_ωB97M-V_it_runs": "from the separate reactants to saddle 2", "its_parts_by_ωB97M-V_kJ_per_mol": {"energy_in_a_vacuum": 6.0, "the_continuum": 40.2, "zero_point_energy": -2.3, "thermal_enthalpy": -1.8, "minus_T_times_entropy": 55.1}, "the_same_rise_by_the_structures'_B3LYP-D4_kJ_per_mol": 75.0}, "rates": [{"celsius": 25, "barrier_by_ωB97M-V_kJ_per_mol": 97.2, "log10_of_the_rate_per_second_with_1_mol_per_L_of_etchant": {"ωB97M-V": -4.2, "PBE0-D3(BJ)": -0.2, "r²SCAN-D4": 7.1, "LC-ωPBE-D3(BJ)": -7.5, "CCSD(T)": -3.7, "ωB97M-V in C-PCM": -5.4}, "log10_of_the_dilute_rate_constant_from_the_separate_reactants_by_ωB97M-V_L_per_mol_s": -4.2}, {"celsius": 80, "barrier_by_ωB97M-V_kJ_per_mol": 107.9, "log10_of_the_rate_per_second_with_1_mol_per_L_of_etchant": {"ωB97M-V": -3.1, "PBE0-D3(BJ)": 0.3, "r²SCAN-D4": 6.5, "LC-ωPBE-D3(BJ)": -5.9, "CCSD(T)": -2.7, "ωB97M-V in C-PCM": -4.1}}], "net_reaction": {"about": "That bond's reaction with the neutral reagent, between separate molecules in the continuum with no explicit water, each at 1 mol/L but for water, which is pure. The path's own products may differ from these, as by taking up water. Against eight measured equilibria, ωB97M-V's net reactions are 28 kJ/mol (109%) too favourable for the four in which HF replaces a borate's OH, and 6 (47%) off on average for the rest.", "smiles": "F[SiH](F)[SiH3] + OO >> O + O[Si](F)(F)[SiH3]", "free_energy_at_25_C_kJ_per_mol": {"ωB97M-V": -455.0, "PBE0-D3(BJ)": -448.0, "r²SCAN-D4": -452.1, "LC-ωPBE-D3(BJ)": -455.2, "CCSD(T)": -466.6, "ωB97M-V in C-PCM": -452.8}, "energy_without_thermal_terms_by_ωB97M-V_kJ_per_mol": -470.7}, "starts_in_the_search": 9112, "series": ["Si–H, with F or SiH₃ on the centre, in which what changes is the number of SiH₃ groups on the centre", "Si(SiH₃)–H, with H or F on the centre, in which what changes is the number of F groups on the centre", "Si(SiH₃)F₂–H with each etchant"], "structures_ang": {"the separate cluster": ["F 0.744 1.172 1.769", "Si -0.167 1.025 0.436", "F 0.447 2.118 -0.592", "Si 0.087 -1.126 -0.465", "H -1.520 1.492 0.795", "H -0.664 -1.192 -1.743", "H 1.530 -1.375 -0.700", "H -0.457 -2.113 0.500"], "the reactants' complex": ["F 1.054 -2.462 -2.157", "Si 0.231 -1.240 -1.438", "F 1.453 -0.497 -0.650", "Si -0.641 0.075 -3.167", "H -0.625 -1.945 -0.473", "O -1.124 0.634 -0.312", "O -2.159 0.216 0.593", "O 1.651 0.166 2.117", "O 0.217 2.341 1.213", "O -0.770 -1.130 2.453", "H -0.136 -0.412 -4.478", "H -2.121 -0.026 -3.154", "H -0.223 1.486 -2.984", "H -0.618 1.332 0.206", "H -1.664 -0.333 1.269", "H 2.402 0.110 2.728", "H 1.972 -0.177 1.265", "H 0.781 2.961 0.726", "H 0.835 1.693 1.624", "H -0.645 -2.061 2.212", "H 0.130 -0.732 2.409"], "saddle 1": ["F -1.441 -0.448 0.909", "Si -0.595 -1.802 0.505", "F -1.952 -2.813 0.697", "Si -0.414 -2.385 -1.774", "H 0.147 -2.394 1.634", "O 1.436 -0.088 1.458", "O 0.967 -0.684 0.226", "O 0.188 2.350 2.159", "O 1.015 1.209 -1.277", "O -0.692 2.901 -0.341", "H 0.532 -1.558 -2.569", "H -1.756 -2.295 -2.412", "H 0.035 -3.802 -1.859", "H 2.393 -0.271 1.428", "H -0.481 2.128 2.824", "H 0.641 1.502 1.961", "H 0.808 0.942 -2.189", "H 0.302 1.879 -0.982", "H -0.487 2.758 0.621", "H -1.611 2.613 -0.456", "H 0.966 0.259 -0.562"], "intermediate 1": ["F 2.497 1.467 1.961", "Si 1.815 0.137 1.102", "F 2.143 0.889 -0.353", "Si -0.248 0.576 2.170", "H 2.903 -0.777 1.517", "O 0.963 -1.238 0.231", "O 1.869 -2.009 -0.615", "O -0.829 -0.740 -1.497", "O 0.168 1.519 -2.228", "O -3.216 -0.528 -0.518", "H -0.688 1.963 1.846", "H -0.048 0.514 3.645", "H -1.373 -0.339 1.839", "H -0.155 -0.971 -0.745", "H -0.515 0.162 -1.861", "H -1.760 -0.629 -1.097", "H 0.969 1.467 -1.669", "H 0.494 1.544 -3.142", "H -3.170 -0.380 0.442", "H -3.690 0.245 -0.866", "H 1.872 -2.871 -0.162"], "saddle 2": ["F 1.415 -0.559 0.922", "Si 0.986 -0.589 -0.679", "F 0.573 1.040 -0.705", "Si 2.803 -0.465 -2.165", "H 0.894 -2.175 -0.730", "O -1.820 -0.145 -1.262", "O -0.535 -1.234 -0.991", "O -0.852 -0.949 2.636", "O -0.867 2.714 0.985", "O -2.304 0.554 1.086", "H 3.837 -1.462 -1.778", "H 2.318 -0.823 -3.527", "H 3.443 0.877 -2.238", "H -2.462 -0.808 -1.571", "H 0.026 -0.923 2.214", "H -2.148 0.222 0.088", "H -0.413 2.949 1.809", "H -0.186 2.293 0.424", "H -1.102 -1.887 2.642", "H -1.816 1.445 1.140", "H -1.791 -0.075 1.699"], "the products' complex": ["F 1.882 -0.383 -3.047", "Si 1.301 0.193 -1.651", "F 1.785 1.734 -1.669", "Si 2.250 -0.971 0.139", "H 0.462 1.646 1.798", "O -1.246 -1.059 1.963", "O -0.312 0.235 -1.725", "O -0.499 1.568 1.889", "O -1.703 -1.627 -0.629", "O -1.510 2.463 -0.514", "H 1.619 -2.310 0.218", "H 3.709 -1.104 -0.092", "H 1.998 -0.213 1.388", "H -0.934 -0.117 1.962", "H -1.181 1.713 -1.055", "H -0.866 -0.528 -1.328", "H -0.866 1.934 1.046", "H -0.520 -1.567 2.357", "H -1.528 -1.494 0.343", "H -1.366 -2.512 -0.836", "H -2.476 2.398 -0.554"]}, "run_times": ["search by a learned potential (OrbMol-v2) plus a model of solvation, 2 runs (13 to 21 atoms): 121 to 1,457 s each on 16 vCPUs (AMD EPYC).", "convergence of saddles, with the descents to their ends, by B3LYP-D4 in C-PCM water, in PySCF, 2 runs (21 atoms): 438 to 581 s each on 8 vCPUs (AMD EPYC, Intel Xeon).", "relaxation of the lowest candidates by B3LYP-D4 in C-PCM water, in PySCF, 3 runs (21 atoms): 266 to 353 s each on 8 vCPUs (AMD EPYC, Intel Xeon).", "vibrations by B3LYP-D4 in C-PCM water, in PySCF, 5 runs (21 atoms): 309 to 461 s each on 16 vCPUs (AMD EPYC, Intel Xeon).", "search by a learned potential (OrbMol-v2) plus a model of solvation, 4 runs (3 to 9 atoms): 10 to 184 s each on 4 vCPUs (AMD EPYC).", "relaxation of the lowest candidates by B3LYP-D4 in C-PCM water, in PySCF, 5 runs (3 to 13 atoms): 17 to 130 s each on 4 vCPUs (AMD EPYC).", "vibrations by B3LYP-D4 in C-PCM water, in PySCF, 5 runs (3 to 13 atoms): 7 to 184 s each on 4 vCPUs (AMD EPYC, Intel Xeon).", "def2-TZVPD single points in PySCF, in four functionals in SMD water, and in ωB97M-V also in C-PCM and a vacuum, 10 runs (3 to 21 atoms): 18 to 529 s each on 4 vCPUs (AMD EPYC, Intel Xeon)."]}